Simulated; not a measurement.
{"formula": "K2TlLaI6", "space_group": "R3", "property": "relaxed structure and formation energy", "method": {"name": "r²SCAN+rVV10", "program": "our DFT code"}, "notes": ["A learned potential took the relaxation's first steps, and DFT finished it. No distortion of lower symmetry was looked for, except any that an order of spins or orbitals brings, so the crystal may be unstable against one.", "The values with spin–orbit coupling rest on a further run, with no atom moved. All the others leave it out. In our tests on six compounds, our DFT code and VASP differed by 0.01 eV per atom on average in the coupling's effect on the formation energy.", "The hull is built from a list of measured and predicted phases of these elements, in the same method. Most of those were relaxed by a learned potential and then loosely by DFT, which in a few left the potential's cell as it was.", "Without spin–orbit coupling, which lowers free atoms of Tl, Pb, Bi and Po, the cohesive energy is too high.", "A label such as K1 counts that element's sites, in the structure's order.", "Our list of phases has no other structure of this formula, so none was compared.", "Without spin–orbit coupling, the gap in r²SCAN+rVV10 of a halide of Tl or Pb is typically about 10% too narrow.", "With spin–orbit coupling a gap in r²SCAN+rVV10 is usually too narrow, so it needn't be nearer the real one than the gap without."], "structure": {"cell": {"a": 8.652, "c": 22.034}, "sites": [["K", "3a", 0, 0, 0], ["K", "3a", 0, 0, 0.4852], ["Tl", "3a", 0, 0, 0.2008], ["La", "3a", 0, 0, 0.6908], ["I", "9b", 0.0062, 0.3829, 0.4352], ["I", "9b", 0.0476, 0.6733, 0.2682]], "relaxed_in": "r²SCAN+rVV10", "before_relaxation": {"source": "a calculated one from the Alexandria database", "space_group": "R3", "cell": {"a": 8.752, "c": 22.98}, "sites": [["K", "3a", 0, 0, 0], ["K", "3a", 0, 0, 0.4906], ["Tl", "3a", 0, 0, 0.1997], ["La", "3a", 0, 0, 0.6921], ["I", "9b", 0.0088, 0.3839, 0.4336], ["I", "9b", 0.0551, 0.6838, 0.2727]]}}, "values": {"formation_energy_eV_per_atom": -1.484, "energy_above_hull_meV_per_atom": 66, "cohesive_energy_eV_per_atom": 3.2, "band_gap_eV": 3.29, "gap_is_direct": true, "least_direct_gap_eV": 3.29, "density_g_per_cm3": 4.13, "volume_Å3_per_atom": 47.62, "magnetic_order": "none", "formation_energy_with_spin_orbit_eV_per_atom": -1.454, "band_gap_with_spin_orbit_eV": 3.08, "least_direct_gap_with_spin_orbit_eV": 3.1, "dimensions_of_bonding": 3, "is_polar": true, "nearest_neighbours_Å": {"La–I": 3.17, "Tl–I": 3.4, "K–I": 3.45}, "neighbours": {"K1": "6 I (3 at 3.45 and 3 at 3.55 Å) [KI₆ octahedron, angles 77 to 104°]", "K2": "6 I (3 at 3.47 and 3 at 3.58 Å) [KI₆ octahedron, angles 74 to 110°]", "Tl": "6 I (3 at 3.40 and 3 at 3.51 Å) [TlI₆ octahedron, angles 85 to 102°]", "La": "6 I (3 at 3.17 and 3 at 3.18 Å) [LaI₆ octahedron, angles 86 to 94°]", "I1": "1 La at 3.17 Å, 2 K at 3.47 and 3.55 Å and 1 Tl at 3.51 Å", "I2": "1 La at 3.18 Å, 1 Tl at 3.40 Å and 2 K at 3.45 and 3.58 Å"}, "lowest_mixture_of_other_formulas": [{"formula": "K2LaI5", "space_group": "Pnma", "share_of_atoms": 0.4, "formation_energy_eV_per_atom": -1.755, "structure_is_from": "the Materials Project"}, {"formula": "Tl2LaI5", "space_group": "Pnma", "share_of_atoms": 0.4, "formation_energy_eV_per_atom": -1.273, "structure_is_from": "Alexandria"}, {"formula": "KI", "space_group": "Fm-3m", "share_of_atoms": 0.2, "formation_energy_eV_per_atom": -1.693, "structure_is_from": "the Materials Project"}], "energy_above_that_mixture_meV_per_atom": 66}, "notes_on_the_results": {"notes": ["Through its 6 I, Tl shares corners with 6 La. Through its 6 I, La shares corners with 6 Tl. That count leaves out K.", "The formation energy is relative to bcc K, hcp Tl, double hcp La and solid I₂.", "No moments survive from a start with parallel spins.", "The band gap is direct, at a point near k = (0, 0, 0.8). The conduction bands are as low at the zone-boundary point k = (0.5, 0, 0.5), to within 0.01 eV. Here k is in the reciprocal axes of the conventional cell."], "on_the_method": {"known_error": "On compounds with a large volume per atom in our tests, it missed measured formation enthalpies by 0.06 eV per atom and volumes by 1.7% on average. Its competing phases and elements may have used any of our builds. Put on one zero, their energies agreed within 0.13 meV per atom in nine of ten, but about one magnetic run in fifty ended in another state."}}, "run_times": {"relaxation_and_ground_state": ["The learned potential PET-MAD, first guess at the structure, which DFT may not use (10 atoms): 16 s on 4 vCPUs (AMD EPYC).", "Our DFT code, r²SCAN+rVV10 single point, 2 runs (10 atoms): 11 s (16 k-points) and 25 s (25 k-points, spin-polarised) on 4 vCPUs (Intel Xeon).", "Our DFT code, r²SCAN+rVV10 relaxation, 2 runs (10 atoms): 10 s (98 k-points, 2 steps) and 16 s (25 k-points, 7 steps) on 16 vCPUs (Intel Xeon).", "Our DFT code, r²SCAN+rVV10 single point with band energies, 2 runs (10 atoms, 25 k-points): 10 s (bands at 44 k-points) and 17 s (bands at 38 k-points) on 16 vCPUs.", "Our DFT code, r²SCAN+rVV10+SOC single point with band energies, 2 runs (10 atoms, 16 k-points): 22 s (bands at 10 k-points) and 29 s (with a search for the band edges over many further k-points) on 16 vCPUs (Intel Xeon).", "Together these used 31 vCPU-minutes."]}}